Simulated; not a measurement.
{"film": "amorphous In–Ga–Zn oxide (In:Ga:Zn = 1:2:1)", "defect": "an oxygen vacancy", "method": "Plane-wave PAW DFT in VASP 6.6.1, with the potentials In_d, Ga_d_GW, Zn, O and H, at 450 eV, in a periodic amorphous cell of about 72 metal atoms, made self-consistent at the one k-point (¼, ¼, ¼). Each run begins with a rough one in PBEsol, which in a charged cell gives a BRMIX warning, as it starts from neutral atoms. Every run is a single point at a structure that r²SCAN relaxed in our DFT code, in a cell that a learned potential had quenched. A defect's structure is a minimum from a search about one site. It needn't be the lowest there, nor its charge the stable one. The cell has one defect for about 100 O, and a uniform background cancels any charge. Its O are matched to the perfect film's by the least movement, which also names any vacant site, and a distance from the defect is from the nearest of that site and its H. r²SCAN and LAK are meta-GGAs, and HSE06 is a screened hybrid. A hyperfine coupling, as ESR or ENDOR sees it, is between the cell's one unpaired electron and a nucleus, with the atoms at rest, scalar relativity and no spin–orbit coupling. It has an isotropic (Fermi contact) part and a dipolar one, and its principal values include both. The core's polarisation is included for O, and left out for the metals. The nuclear g-factors are 5.586 for ¹H, −0.758 for ¹⁷O, 1.231 for ¹¹⁵In, 1.344 for ⁶⁹Ga and 0.350 for ⁶⁷Zn, from PySCF's table. An atom's spin is that within its own sphere, so the atoms' spins add up to less than one, and H's small sphere holds only about 37% of a neutral H atom's. The spread is the share of the atoms over which the spin lies, by the participation ratio of their spins' sizes. The pattern's standard deviation is that in field of all the ESR lines together, resolved splittings included, from the couplings of all the cell's In, Ga and H, taken as those isotopes, over all directions, at a g of 2 and in a much greater field. It isn't one line's width, and where one nucleus gives most of it, ESR may see separate lines. In, Ga and Zn count as bonded to O within 2.65, 2.35 and 2.5 Å, and to H within 2.45, 2.2 and 2.25, and H to O within 1.3.", "film's_making": "The film is modelled by 8 cubic, periodic and stoichiometric cells of 171 atoms, with no surface and no hydrogen of their own. A learned potential cooled each from a melt, at 10 K/ps from 1,900 to 700 K, at no pressure. r²SCAN relaxed the cells to zero pressure, though a cube keeps a shear stress of about 1 GPa, and aged them: it put a vacancy (neutral, and +2) or a proton at each O, or a hydride beside each metal atom, relaxed, undid that and relaxed again, and kept any form that was over 0.04 eV lower with no O–O or metal–metal bond. A wider search can still find lower ones. A sputtered or ALD film isn't made so, and its structure may differ.", "known_errors": "Such a form is almost never the stable one, and many sites have none. Of about 2,100, 99% lay over the mean of the two neighbouring charges in HSE06, and a neutral H atom by 1.7 to 3.2 eV. In eight small radicals in r²SCAN, each element's largest principal values were on average within 3% of those of PySCF with all electrons. In another, whose spin lies in a p orbital of O, r²SCAN's isotropic part there was 50% too large, and HSE06's 4%. At a Zn with spin in its d shell, the core's term that is left out can exceed the isotropic coupling. In six defects' cells in r²SCAN, four k-points moved the largest isotropic coupling by at most 3%, though in three the gap closed, so a larger cell, which wasn't tried, might not hold the electron so. LAK's and HSE06's values are at r²SCAN's structure, and would differ at their own. No second code has repeated a film.", "lab_check": "Against the largest principal values at ten nuclei, of interstitial Zn in ZnSe, H in CaF₂, muonium in MgO and the radicals ZnH, GaO and InO, HSE06's median miss was 5%, with eight within 30%, which passes our bars of 15% and three quarters. r²SCAN's was 5%, and LAK's 6%. But the only Ga and In among them, in GaO and InO, were 46 and 68% too small in HSE06, 30 and 44% in r²SCAN, and 10 and 12% in LAK. We found no measured coupling of a vacancy, or in a film.", "series": "Hyperfine couplings: oxygen vacancies in amorphous In–Ga–Zn oxide (In:Ga:Zn = 1:2:1)", "cell": {"name": "cell 1, site 118, from a later search", "atoms_with_no_defect": "In18 Ga36 Zn18 O99", "side_Å": 12.86, "film's_density_g/cm³": 5.66}, "charge": "+1", "metals_about_the_vacant_site_in_the_perfect_film": "InGa2Zn", "atoms_within_4_Å_of_the_defect_or_described_below,_by_their_numbers_in_this_cell,_xyz_in_Å": "the vacant site: 0.00 0.00 0.00; Ga 32: 1.15 -1.20 -0.74; Zn 70: 1.24 0.95 1.71; Ga 35: -1.80 -0.62 1.41; In 10: -1.48 1.23 -1.52; O 159: -0.35 -0.14 2.44; O 144: -2.58 0.49 0.13; O 86: 1.42 -2.40 0.64; O 161: 0.39 1.38 -2.49; O 154: -1.53 -2.34 0.84; O 136: 1.62 2.51 0.00; O 88: 0.42 -1.94 -2.28; O 87: -1.28 2.91 -0.28; O 96: 2.87 -0.76 -1.27; O 134: -1.73 -0.57 -2.78; O 122: 0.48 2.68 2.24; O 145: 2.90 0.09 2.05; Ga 19: -0.03 -3.33 1.30; Ga 18: 1.71 2.62 -1.81; Ga 29: 0.16 3.58 0.62; In 7: 0.18 -0.42 -3.81; Zn 67: 3.09 -1.78 1.55; Ga 26: -1.27 -2.92 -2.24; Zn 65: -2.89 2.53 0.68; Ga 38: 4.39 -2.07 -1.48", "electrons": "one more than O²⁻, OH⁻, H⁻ and H₂ need", "spin's_spread": {"r²SCAN": 0.034, "LAK": 0.035, "HSE06": 0.03}, "atom_with_the_most_spin_in_its_sphere": {"r²SCAN": "Ga 32", "LAK": "Ga 32", "HSE06": "Ga 32"}, "nuclei,_which_are_any_H_and_the_atoms_with_the_most_spin_or_contact_density": [{"nucleus": "⁶⁹Ga of atom 32", "neighbours": "O at 1.85, 1.85 and 1.86 Å; nearest metal Zn at 3.05 Å", "from_the_defect_Å": 1.82, "in_the_perfect_film": "O at 1.84, 1.85, 1.85 and 1.85 Å; nearest metal Zn at 3.05 Å", "moved_from_there_Å": 0.06, "spin_in_s,_p_and_d": {"r²SCAN": "0.106 0.108 0.006", "LAK": "0.109 0.107 0.005", "HSE06": "0.108 0.110 0.009"}, "isotropic_coupling_MHz": {"r²SCAN": 2053, "LAK": 2143, "HSE06": 2071}, "principal_values_MHz": {"r²SCAN": [1983, 1983, 2192], "LAK": [2069, 2069, 2293], "HSE06": [1998, 1999, 2216]}}, {"nucleus": "¹⁷O of atom 86", "neighbours_(and_how_many_O_each_metal_has)": "Ga at 1.85 Å (3 O), Ga at 1.85 Å (4 O), Zn at 2.00 Å (4 O)", "from_the_defect_Å": 2.86, "in_the_perfect_film": "Ga at 1.84 Å (4 O), Ga at 1.85 Å (4 O), Zn at 1.99 Å (4 O)", "moved_from_there_Å": 0.05, "spin_in_s,_p_and_d": {"r²SCAN": "0.005 0.063 0.000", "LAK": "0.005 0.066 0.000", "HSE06": "0.006 0.062 0.000"}, "isotropic_coupling_MHz": {"r²SCAN": -47.5, "LAK": -49.6, "HSE06": -46.6}, "principal_values_MHz": {"r²SCAN": [-34.6, -34.7, -73.3], "LAK": [-36.9, -37.1, -74.8], "HSE06": [-33.6, -33.8, -72.3]}}, {"nucleus": "¹⁷O of atom 88", "neighbours_(and_how_many_O_each_metal_has)": "Ga at 1.86 Å (3 O), Ga at 1.96 Å (4 O), In at 2.17 Å (6 O), Zn at 2.34 Å (5 O)", "from_the_defect_Å": 3.02, "in_the_perfect_film": "Ga at 1.85 Å (4 O), Ga at 1.98 Å (5 O), In at 2.16 Å (6 O), Zn at 2.24 Å (5 O)", "moved_from_there_Å": 0.06, "spin_in_s,_p_and_d": {"r²SCAN": "0.005 0.055 0.000", "LAK": "0.005 0.058 0.000", "HSE06": "0.005 0.054 0.000"}, "isotropic_coupling_MHz": {"r²SCAN": -41.0, "LAK": -42.9, "HSE06": -40.3}, "principal_values_MHz": {"r²SCAN": [-29.8, -30.0, -63.1], "LAK": [-31.7, -32.3, -64.8], "HSE06": [-29.1, -29.4, -62.4]}}, {"nucleus": "⁶⁷Zn of atom 70", "neighbours": "O at 1.90, 1.96, 2.07 and 2.34 Å; nearest metal Ga at 3.04 Å", "from_the_defect_Å": 2.32, "in_the_perfect_film": "O at 1.95, 2.00, 2.07, 2.16 and 2.33 Å; nearest metal Ga at 3.00 Å", "moved_from_there_Å": 0.25, "spin_in_s,_p_and_d": {"r²SCAN": "0.005 0.008 0.006", "LAK": "0.004 0.007 0.007", "HSE06": "0.006 0.008 0.005"}, "isotropic_coupling_MHz": {"r²SCAN": 24.2, "LAK": 17.3, "HSE06": 25.8}, "principal_values_MHz": {"r²SCAN": [21.7, 22.3, 28.8], "LAK": [14.4, 15.1, 22.2], "HSE06": [23.3, 23.7, 30.3]}}, {"nucleus": "¹¹⁵In of atom 10", "neighbours": "O at 2.10, 2.11, 2.12, 2.16 and 2.21 Å; nearest metal Zn at 2.92 Å", "from_the_defect_Å": 2.45, "in_the_perfect_film": "O at 2.11, 2.12, 2.13, 2.24, 2.26 and 2.27 Å; nearest metal Zn at 2.93 Å", "moved_from_there_Å": 0.2, "spin_in_s,_p_and_d": {"r²SCAN": "0.003 0.002 0.003", "LAK": "0.002 0.001 0.003", "HSE06": "0.003 0.003 0.003"}, "isotropic_coupling_MHz": {"r²SCAN": 89, "LAK": 52, "HSE06": 90}, "principal_values_MHz": {"r²SCAN": [83, 83, 100], "LAK": [46, 47, 64], "HSE06": [83, 84, 104]}}, {"nucleus": "⁶⁹Ga of atom 38", "neighbours": "O at 1.87, 1.90, 1.91, 2.01 and 2.02 Å; nearest metal Ga at 2.87 Å", "from_the_defect_Å": 5.08, "in_the_perfect_film": "O at 1.87, 1.90, 1.91, 2.03 and 2.03 Å; nearest metal Ga at 2.86 Å", "moved_from_there_Å": 0.03, "spin_in_s,_p_and_d": {"r²SCAN": "0.003 0.002 0.001", "LAK": "0.003 0.002 0.001", "HSE06": "0.003 0.002 0.001"}, "isotropic_coupling_MHz": {"r²SCAN": 59.7, "LAK": 52.4, "HSE06": 48.2}, "principal_values_MHz": {"r²SCAN": [57.9, 58.1, 63.2], "LAK": [50.3, 50.6, 56.3], "HSE06": [46.3, 46.6, 51.7]}}], "ESR_pattern's_standard_deviation_mT": {"whole": {"r²SCAN": 82.9, "LAK": 86.1, "HSE06": 83.5}, "without_the_nucleus_that_adds_most": {"r²SCAN": 11.8, "LAK": 7.8, "HSE06": 10.6}}, "run_times": ["r²SCAN single point with spin, and hyperfine couplings, in VASP (170 atoms): 1,694 s on 16 vCPUs (AMD EPYC).", "LAK single point with spin, and hyperfine couplings, in VASP (170 atoms): 2,250 s on 16 vCPUs (AMD EPYC).", "HSE06 single point with spin, and hyperfine couplings, in VASP (170 atoms): 4,041 s on 32 vCPUs (AMD EPYC)."]}